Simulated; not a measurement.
{"formula": "TiV2C2", "space_group": "Immm", "property": "Raman spectrum", "method": {"name": "harmonic modes at Γ, from force constants by perturbation theory in r²SCAN", "program": "The DFT code, with our own scripts for the modes and their symmetries", "known_error": "In our tests on 8 metals, half of 23 measured Raman lines were met within 2.1%, but three were 13 to 15% off."}, "notes": ["Only a few kinds of bond are examined in naming a mode's motion, so it may also stretch others.", "The lines' areas aren't calculated.", "The k-points can move a metal's low modes far: in our tests a denser mesh raised one by half in one metal, and made a large imaginary one real in another."], "caution": "Some of these results are doubtful; see the notes after them.", "values": {"lines_allowed_by_symmetry": 6, "strongest_line_cm-1": null, "strongest_line_percent_of_area": null, "strongest_line_efficiency_1e-9_per_cm_per_sr": null, "total_efficiency_1e-9_per_cm_per_sr": null, "lines": [{"frequency_cm-1": 276, "symmetry": "Ag", "kinetic_energy_and_motion": "V 96%"}, {"frequency_cm-1": 314, "symmetry": "B2g", "kinetic_energy_and_motion": "V 98%"}, {"frequency_cm-1": 320, "symmetry": "B3g", "kinetic_energy_and_motion": "V 85%, C 15%"}, {"frequency_cm-1": 661, "symmetry": "B2g", "kinetic_energy_and_motion": "C 98%; stretches V–C and Ti–C"}, {"frequency_cm-1": 683, "symmetry": "B3g", "kinetic_energy_and_motion": "C 85%, V 15%; stretches V–C"}, {"frequency_cm-1": 694, "symmetry": "Ag", "kinetic_energy_and_motion": "C 96%; stretches V–C and Ti–C"}], "optical_modes_by_where_symmetry_allows_them": {"Raman": "2Ag + 2B2g + 2B3g", "infrared": "2B1u + 2B2u + 2B3u"}}, "structure": {"cell": {"a": 2.996, "b": 4.008, "c": 9.201}, "sites": [["Ti", "2a", 0, 0, 0], ["V", "4i", 0, 0, 0.3107], ["C", "4j", 0.5, 0, 0.1653]], "relaxed_in": "r²SCAN", "starting_structure": "a calculated one from the Alexandria database"}, "ground_state": {"method": "r²SCAN", "program": "dft", "energy_above_hull_meV_per_atom": 13, "magnetic_order": "none"}, "notes_on_the_results": {"notes": ["In r²SCAN the crystal has no gap, so any laser would be in resonance.", "A separate calculation of its harmonic spectrum, by frozen waves, found no imaginary mode at its own wavevectors."]}, "run_times": {"this_property": ["r²SCAN DFPT Γ-point phonons with their ground state (5 atoms, 1,536 k-points): 2.2 min on 16 vCPUs (AMD EPYC)."]}}